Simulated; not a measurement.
{"formula": "Ba5Nb3O3F20", "space_group": "P6_3/m", "property": "magnetic ground state among collinear orders", "method": {"name": "r²SCAN", "program": "dft", "known_error": "On insulators without a U in our tests, it told rightly whether a magnet has a net moment or is an antiferromagnet in 124 of 135, missed measured ordered moments by 0.4 μB on average, and gave an order to 9 of 22 that really have none. Its competing phases and elements may have used any of our builds. Put on one zero, their energies agreed within 0.13 meV per atom in nine of ten, but about one magnetic run in fifty ended in another state."}, "notes": ["The moments are spins alone, and a site's is that within a sphere whose radius is about 0.4 of its atom's shortest bond.", "A label such as F1 counts that element's sites, in the structure's order.", "Where the moments lie on non-metals, the gap in r²SCAN can be far narrower than a hybrid functional's."], "caution": "Some of these results are doubtful; see the notes after them.", "structure": {"cell": {"a": 11.837, "c": 7.898}, "sites": [["Ba", "2b", 0, 0, 0], ["Ba", "2c", "1/3", "2/3", 0.25], ["Ba", "6h", 0.4475, 0.0912, 0.25], ["Nb", "6h", 0.0462, 0.7177, 0.25], ["O", "6h", 0.418, 0.3064, 0.25], ["F", "4f", "1/3", "2/3", 0.6261], ["F", "6h", -0.0177, 0.8476, 0.25], ["F", "6h", 0.1581, 0.4067, 0.25], ["F", "12i", 0.0583, 0.7809, 0.0129], ["F", "12i", 0.1034, 0.6104, 0.0976]], "relaxed_in": "r²SCAN", "starting_structure": "a calculated one from the Materials Project"}, "values": {"magnetic_order": "ferromagnetic", "kind_of_order_is_decided_in_this_method": false, "net_moment_μB_per_formula_unit": 1.0, "magnetisation_T": 0.024, "site_moments_μB": {"F1": 0.48}, "list_of_orders": [{"order": "spins opposed in all of the F1–F1 pairs at 5.94 Å and half at 7.12 Å", "energy_meV_per_magnetic_atom": -0.4}, {"order": "spins opposed in none of the F1–F1 pairs at 5.94 Å and 1/3 at 7.12 Å", "energy_meV_per_magnetic_atom": 0.0}, {"order": "spins opposed in none of the F1–F1 pairs at 5.94 Å and 2/3 at 7.12 Å", "energy_meV_per_magnetic_atom": 0.0}, {"order": "parallel spins", "energy_meV_per_magnetic_atom": 0}]}, "ground_state": {"method": "r²SCAN", "program": "dft", "energy_above_hull_meV_per_atom": 52}, "notes_on_the_results": {"notes": ["By their coarse meshes of k-points, the list's energies can be several meV off.", "The lowest orders that were compared lie within 1 meV per magnetic atom of each other, so in this method the crystal would order only below about 10 K, if at all, unless other pairs of spins couple more strongly.", "The magnetic order is undecided, since the lowest states are too close to rank with confidence. One of them has opposed spins and no net moment, and the values are for another.", "No state is clearly lower than this one, of those found from 12 collinear starts. The list's distances and energies, per magnetic atom, are from rougher runs with fewer k-points, on the structure relaxed from parallel spins. With the full k-points, and relaxed only where that promised a gain, the best other state lies 0.4 meV per magnetic atom lower. That is so slight that parallel spins are shown by convention. The gap depends on the order: in r²SCAN and on the same k-points, another state, with opposed spins and no net moment, has a gap that is 0.11 eV wider. The list leaves out further states, from 0.0 up. The atoms that count as magnetic here are 1/10 of the F."]}}